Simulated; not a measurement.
{"formula": "Cs2NaC6N9", "space_group": "P6_3/m", "property": "lattice thermal conductivity", "of": {"temperature_K": 600}, "method": {"name": "the phonons' Boltzmann equation with three-phonon, four-phonon and isotope scattering, and wave-like tunnelling between branches, on forces from r²SCAN", "program": "The DFT code, phono3py 4.13 and FourPhonon 1.3, with our own scripts for the force constants", "known_error": "In our tests near 300 K, some in PBEsol, crystals that were too anharmonic for this method or had imaginary modes came out at 0.3 to 4 times the measured value."}, "notes": ["The crystal is taken as perfectly ordered, and any mixing of its elements on one kind of site, as in a solid solution, would usually lower the conductivity, and greatly if their masses differ widely.", "An element's sites are numbered in the order in which the structure lists them.", "Wavevectors q are in the reciprocal axes of the conventional cell.", "The remaining notes are on the crystal's structure and ground state.", "The gap in r²SCAN is typically 20 to 30% too narrow, by our tests."], "caution": "Some of these results are doubtful; see the notes after them.", "values": {"conductivity_W_per_m_K": null}, "structure": {"cell": {"a": 7.01, "c": 14.721}, "sites": [["Cs", "4f", "1/3", "2/3", 0.0716], ["Na", "2b", 0, 0, 0], ["C", "12i", 0.1442, 0.3403, 0.6726], ["N", "6h", 0.357, 0.2907, 0.25], ["N", "12i", 0.13, 0.8025, 0.5984]], "relaxed_in": "r²SCAN", "starting_structure": "a calculated one from the Materials Project"}, "ground_state": {"method": "r²SCAN", "program": "dft", "energy_above_hull_meV_per_atom": 118, "magnetic_order": "none"}, "notes_on_the_results": {"notes": ["The conductivity isn't settled, since at 600 K the calculated widths of its phonons are on average 76.3% of their frequencies, counting none as over 100%, and we trust this perturbation theory only up to 8%. Without four-phonon scattering, whose calculated rates are unsure once they are so high, the mean width would be 10.4%. The fitted force constants give no imaginary phonon.", "The solution itself came to 2.07 W/(m K), as a mean over directions. That and the figures below may be far off, and count as no values. In our tests, crystals that were too anharmonic mostly came out at 0.4 to 0.9 times their measured conductivities, but CuI at 4 times. The force constants were fitted to the forces in 40 randomly displaced supercells, with Born charges found by perturbation theory with r²SCAN.", "By direction, the solution came to 0.56 W/(m K) in the plane of a and b, and 5.10 along c.", "The heat capacity is 1.94 MJ/(m³ K). In displacements as large as classical thermal motion's, the cubic forces are 25% of the harmonic ones. The strongest bonds set that figure, which says little of a loosely held atom. Over all the modes, most of which carry little heat, the phonons' widths are on average 76.3% of their frequencies, and would be 10.4% without four-phonon scattering. Four-phonon collisions make 67% of the scattering of those that carry the heat.", "Half of the heat is carried by phonons below 25 cm⁻¹, and nine tenths below 51, in a spectrum that reaches 2305 and whose widest gap runs from 1409 to 2203. Half is carried by free paths of over 0.98 nm, in modes that hold 0.57% of the heat capacity. Half is carried by phonons that are faster than 1.5 km/s, and half by those that live longer than 0.64 ps. These medians follow whichever modes still carry the heat, so more scattering can raise them. Those figures are of the mean over directions. In the worst one, half of the heat is carried by modes that hold 0.20% of the heat capacity, and the carriers' velocities have a median component that way of 1.2 km/s, and their lifetimes a median of 0.90 ps. In the best, those are 0.60%, 1.4 km/s and 0.45 ps.", "By frequency, in steps of 20 cm⁻¹ from zero, the shares of the heat are 28, 57, 6, 2, 1 and 2%, with 4% above 120. By branch, counted from the lowest at each wavevector, the first 6 carry 30, 31, 15, 6, 6 and 1%, and the other 102 together 11%.", "These are the 8 modes with the largest shares of the heat on this mesh of 147 wavevectors, each with its number of equivalent wavevectors, its frequency, speed and lifetime, and their joint share: branch 2 at q = (1/7, 0, 0), ×6, 13 cm⁻¹, 1.7 km/s, 3.4 ps, 13.6%; branch 3 at q = (1/7, 0, 0), ×6, 23 cm⁻¹, 2.7 km/s, 0.98 ps, 10.7%; branch 1 at q = (1/7, 0, 0), ×6, 9 cm⁻¹, 1.2 km/s, 2.2 ps, 4.7%; branch 2 at q = (1/7, 1/7, 0), ×6, 23 cm⁻¹, 1.6 km/s, 1.6 ps, 4.7%; branch 2 at q = (2/7, 0, 1/3), ×12, 30 cm⁻¹, 1.8 km/s, 0.62 ps, 3.9%; branch 1 at q = (1/7, 0, 1/3), ×12, 17 cm⁻¹, 1.5 km/s, 0.65 ps, 3.8%; branch 1 at q = (1/7, 1/7, 0), ×6, 16 cm⁻¹, 1.3 km/s, 1.6 ps, 3.2%; branch 1 at q = (1/7, 1/7, 1/3), ×12, 25 cm⁻¹, 1.5 km/s, 0.57 ps, 2.6%. The modes nearest Γ also stand for the longer waves that the mesh misses, so their shares, and those of the lowest frequencies, depend on the mesh. The four-phonon rates are sampled at random, so the lifetime and share of a mode that is scattered mostly that way can be far off.", "It would be 12% higher without four-phonon scattering, the same with one isotope of each element, and the same by relaxation times. Tunnelling between modes gives 98% of it, or 2.0 W/(m K), which is left out of the shares of the heat above. In grains of 100 nm, whose walls scatter every phonon, it is 2.07 W/(m K), or 100% as much. That includes 2.0 W/(m K) of tunnelling, which was calculated again with the walls' scattering added to the modes' widths. Of the heat in those grains, tunnelling aside, half is carried below 25 cm⁻¹ and nine tenths below 52, and the lowest three branches carry 76%. With tunnelling, the conductivity within such a grain is 0.56 W/(m K) along a, 0.56 along b and 5.10 along c. Tunnelling isn't calculated again for the mean values without four-phonon scattering and with one isotope of each element, but is held at 2.0 W/(m K).", "By the fitted force constants, the lowest optical mode at Γ is 24 cm⁻¹, moving the atoms mostly perpendicular to c, with 70% of its kinetic energy on Cs and 20% on N (19% on N2); and the lowest mode of the waves that double the cell, at A, is 16 cm⁻¹, moving the atoms mostly perpendicular to c, with 61% of its kinetic energy on Cs, 24% on N (18% on N2) and 11% on C. Under 40 cm⁻¹ the fit can be off by tens of cm⁻¹, and can hide a weak instability. A mode can be low because its atoms are heavy, so these shares needn't show which atom is held most loosely.", "At 600 K its phonons are strongly damped. Heat then also shifts their frequencies, which is left out, and can change the value by a third or more. The widths and the four-phonon share may be too high, and the conductivity too low, since the crystal has stiff bonds, with phonons up to 2305 cm⁻¹, and where such bonds swing, as in a molecular ion, this method can overstate four-phonon scattering.", "In its harmonic spectrum, by frozen waves, a mode at Γ or on the zone's boundary is too soft, beside the calculation's noise, to be sure of its frequency or that it's real."]}, "run_times": {"this_property": ["Drawing of randomly displaced supercells: 3 s on 4 vCPUs (Intel Xeon).", "r²SCAN single point, 42 runs: from 6 s (108 atoms, 2 k-points) to 47 s (180 atoms, 4 k-points) on 16 vCPUs, summing to 9.4 min.", "r²SCAN single point, 2 runs (108 atoms, 1 k-point): 42 to 47 s each on 4 vCPUs (AMD EPYC).", "r²SCAN DFPT permittivity and Born charges with their ground state (36 atoms, 32 k-points, further k-points of its own for the field's response): 34 s on 16 vCPUs (Intel Xeon).", "phono3py and FourPhonon, phonon Boltzmann transport with three-phonon scattering and randomly sampled four-phonon processes, after a fit of force constants to given forces (36 atoms, 147 three-phonon q-points): 5.1 min on 16 vCPUs (AMD EPYC).", "Together these used 4.1 vCPU-hours."]}}